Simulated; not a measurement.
{"fragment": "CH2", "formula": "CH2", "covered_by": "CH3*, 8 in the cell, or 8.2 a nm²", "face": "CsCl-type RuSi(110)", "about": "Part of a network of reactions for the thermal atomic layer deposition of RuSi on itself. The slab was cut from the crystal at rev-vdW-DF2's lattice (a = 2.931 Å), and is 6.3 Å thick, with its lowest 50% of atoms held and Ru and Si outermost. In rev-vdW-DF2 it had the lowest surface energy of 8 endings of 5 low-index faces that aren't polar, each in its smallest cell, at chemical potentials midway between those of the film's equilibria with its two neighbouring solids. In rev-vdW-DF2's tests of this slab with Cl, CO and an adatom, a finer k-mesh than the energies' moved an energy of adsorption by up to 0.03 eV (1.5%), a wider cell (where the site was the same) by 0.02 eV (1.1%), and more held layers by 0.04 eV (2.2%), where the percentages are of those energies' mean size. The film is taken to be this form of the crystal, though it may grow in another, or be amorphous.", "method": "Plane-wave PAW DFT in our DFT code. rev-vdW-DF2 made the structures and vibrations, from starts that learned potentials proposed, and r²SCAN+rVV10, optB88-vdW and RPBE are single points on those structures. optB88-vdW is close kin to rev-vdW-DF2, so their agreement shows little. RPBE has no dispersion, so it binds large fragments too weakly, to the slab and to each other. A star marks what is adsorbed. Energies are electronic, with no zero-point energy unless they say so. PET-MAD ran with D3 dispersion. The slab is Ru32Si32, with its lowest 32 atoms held, in a cell of 0.97 nm² by 22.5 Å, with a dipole correction. Its k-mesh is 2×2 shifted for structures and 3×3 for energies, which are extrapolated from a Gaussian smearing of 0.2 eV. Each energy had a search for lower electronic states. rev-vdW-DF2's also tested for a magnet, and the other methods have spin only where it found one. In a bond or a structure the slab's atoms are marked (s) and the layer's (l), and z is from the slab's highest atom under the layer alone. Atoms count as bonded within 1.22 times the sum of their covalent radii plus 0.1 Å, and hollows of different stacking aren't told apart. Wavenumbers are with the slab held still, so by the reduced mass the stretch of a bond to one of its atoms is too low, by up to about half where that atom is much the lighter. The layer is held still too, so the stretch of a heavy atom's bond to one of its light atoms can be several times too low. The layer's copies are spectators, and whatever the equation names is added to them. Every structure has that same count, which stay whole on the slab but are arranged anew, and its energy is taken against the layer alone, as its own search arranged it, which needn't be the lowest way. What is added can squeeze the spectators into the rest of a small cell, which can cost more than on a wide face at this coverage. Only a metal atom that is added, bare or in a complex, may bond to spectators, and not if one of its ligands is their like. Any other bond to one counts as another species, and so as another step. Whether such a layer would form, or last at a process's temperature, isn't tested here.", "the_layer_alone_in_rev-vdW-DF2": {"copies_by_their_bonds": {"C to 1 Ru": 4, "C to 1 Si": 4}, "it_rebuilds_the_face": "It moves atoms of the slab by up to about 0.8 Å."}, "known_errors": ["Against 9 binding energies of H, O and small molecules on Ru, Rh and Ir, derived from measurements, the mean absolute error was 0.33 eV (29% of the mean size) in rev-vdW-DF2, 0.49 (43%) in r²SCAN+rVV10, 0.33 (29%) in optB88-vdW and 0.29 (25%) in RPBE. In rev-vdW-DF2, all of them were too strong. RPBE's error is mostly that of NH₃ and two alkanes, which it binds too weakly or not at all. In rev-vdW-DF2, 7 differences between them of over 0.2 eV (0.61 on average) were 25% off, and 100% had the right sign. So rev-vdW-DF2 missed our pass mark (0.2 eV and 25%, with differences under 50% off and 85% right in sign). Trends between faces are barely tested. No measured case had a halogen, a precursor or a large ligand, or was on Mo or a compound.", "That check is of clean faces. Among spectators only two values were checked, water's binding among O on Ru and CO's barrier to burning among O on Rh (with 0.44 of a layer, against the measured 0.5), and the mean absolute error was 0.18 eV (20% of the mean size) in rev-vdW-DF2, 0.33 (37%) in r²SCAN+rVV10, 0.18 (21%) in optB88-vdW and 0.27 (30%) in RPBE. These are too few for a pass.", "A lower arrangement may exist. A fragment that is no step's reactant has seldom had such a start.", "Of 161 random states and tops on covered faces, a search twice as long from another seed found one lower by over 0.1 eV for 29 (18%), by 1.12 eV at most, and only a higher one for 25. It found one for 1 of the 2 that had none.", "In 14 random cases with no spin in the narrower cells, VASP's r²SCAN+rVV10 gave the saddles' heights over their two ends within 0.008 eV of this program's on average (1.0% of their mean size), and 0.04 eV at worst."], "search": "The learned potential PET-MAD relaxed 128 starts, and then 64 changes to the lowest. Some were set aside, as a spectator broke up (34 starts); two spectators came within bonding distance (2 starts). Another learned potential relaxed the lowest again. DFT relaxed 3 of the proposed structures.", "reaction": "CH4(g) → CH2* + H2(g)", "its_energy_eV": {"covered": {"rev-vdW-DF2": 1.53, "r²SCAN+rVV10": 1.47, "optB88-vdW": 1.63, "RPBE": 2.38, "range": "0.91 eV, 52% of their mean size (0.16 eV without RPBE)", "signs": "agree"}, "clean": {"rev-vdW-DF2": 1.27, "r²SCAN+rVV10": 1.29, "optB88-vdW": 1.32, "RPBE": 1.83}}, "rise_from_the_clean_face_eV": {"rev-vdW-DF2": 0.27, "r²SCAN+rVV10": 0.17, "optB88-vdW": 0.32, "RPBE": 0.54, "range": "0.37 eV, 114% of their mean size (0.15 eV without RPBE)", "signs": "agree"}, "in_rev-vdW-DF2": {"bonded": "C to 2 Ru and 1 Si; H to 1 Ru", "bonded_on_the_clean_face": "C to 2 Ru and 1 Si; H to 1 Ru", "bonds_to_the_slab_Å": {"C1–Si(s)": [1.84], "C1–Ru(s)": [2.15, 2.4], "H2–Ru(s)": [1.94]}, "own_bonds_Å": {"C1–H2": 1.16, "C1–H3": 1.1}, "bader_charge_e": -0.96, "bader_charges_e": {"C1": -0.97, "H2": -0.03, "H3": 0.04}, "work_function_eV": {"the_layer_alone": 4.51, "with_it": 4.31}, "wavenumbers_cm-1": "291 490 602 678 727 867 1475 2379 2944", "to_the_nearest_spectators_Å": ["H2–H(l) 1.93", "H3–H(l) 2.20", "C1–C(l) 2.68"], "structure_Å": "C1 0.00 0.00 0.46; H2 -1.04 -0.36 0.81; H3 0.48 0.11 1.44; Si(s) 0.94 -0.95 -0.81; Ru(s) -0.21 1.79 -0.70; Ru(s) -1.86 -0.58 -0.94; H(l) -1.47 -2.05 1.61; H(l) 2.38 1.20 1.64; C(l) -0.39 2.48 1.40"}, "notes_on_the_results": {"doubts": ["CH2*, with the layer, moves an atom of the slab by about 0.87 Å, so it doesn't simply lie on the face as that was cut."]}, "run_times": ["a search for a fragment's layers with the learned potential PET-MAD (120 atoms): 3,605 s on 16 vCPUs (AMD EPYC).", "anneals by molecular dynamics, and relaxations with a learned potential, and not DFT (96 atoms): 115 s on one shared H100.", "relaxations with a learned potential, and not DFT, 2 runs (96 to 99 atoms): 1 to 2 s each on one shared H100.", "rev-vdW-DF2 relaxation of a slab in our DFT code, 8 runs (96 to 99 atoms): 44 to 151 s each on 16 vCPUs (AMD EPYC, Intel Xeon).", "rev-vdW-DF2 single point on a slab in our DFT code, with a search for lower electronic states, 3 runs (96 to 99 atoms): 24 to 377 s each on 16 vCPUs (AMD EPYC, Intel Xeon).", "a search for a fragment's poses with the learned potential PET-MAD (67 atoms): 100 s on 16 vCPUs (AMD EPYC).", "a search for a fragment's poses among spectators with the learned potential PET-MAD (99 atoms): 515 s on 16 vCPUs (AMD EPYC).", "r²SCAN+rVV10 single point on a slab in our DFT code, with a search for lower electronic states, 2 runs (96 to 99 atoms): 106 to 202 s each on 16 vCPUs (AMD EPYC, Intel Xeon).", "optB88-vdW single point on a slab in our DFT code, with a search for lower electronic states, 2 runs (96 to 99 atoms): 38 to 43 s each on 16 vCPUs (AMD EPYC).", "RPBE single point on a slab in our DFT code, with a search for lower electronic states, 2 runs (96 to 99 atoms): 26 to 34 s each on 16 vCPUs (AMD EPYC).", "rev-vdW-DF2 force constants of an adsorbate by finite differences in our DFT code (99 atoms): 270 s on 16 vCPUs (Intel Xeon)."]}